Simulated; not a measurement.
{"formula": "NaGa(SeO3)2", "space_group": "Pnma", "property": "orbital make-up of the electronic states", "method": {"name": "r²SCAN, with Löwdin's projections of the states", "program": "our DFT code", "known_error": "In our tests on 61 crystals, our DFT code and VASP agreed within 0.05 eV on a centre and 1 point on a share nine times in ten, but another choice of orbitals often changes a share by 10 to 60% of itself, and typically moves a centre by 0.1 eV, or by 0.3 for an early metal's d and 0.7 for a metal's p."}, "notes": ["Our DFT code projects the states on free atoms' orbitals, made orthogonal by Löwdin's method, and our own script averages over energy, so counts and shares are approximate.", "A shell's centre is the mean energy of the middle 80% of its filled states, over all its element's atoms, and its marks are the means around their 10% and 90% points. Its count includes its share of the bonds, so a formally empty shell has one too.", "What a shell has below the lowest energy that is counted, as in the 2s bands of N, O and F, is left out, so its count can be short.", "Energies are from the valence-band top, and states are counted down to −12 eV, or −17 for Ga 4s. A shell may have gaps between its marks, so its centre is a mean and needn't be a level. Weight in a distant band can pull a mark far out, and the centre too.", "The shares of the highest filled and the lowest empty state are means over any states that are degenerate with them. Those within 0.3 eV can differ, since a flatter band nearby can outweigh that state.", "The rest of the states lies in shells that aren't named, such as most elements' outer s, or in no orbital, as between the atoms. Most metals' empty p shells aren't projected on, so their neighbours' counts and shares take in part of that weight.", "These states are calculated without spin–orbit coupling, which would split Se 4p.", "The remaining notes are on the crystal's structure and ground state.", "The gap in r²SCAN is typically 20 to 30% too narrow, by our tests."], "values": {"filled_shells": {"Ga 4s": {"electrons_per_atom": 0.5, "centre_eV": -6.91, "lower_mark_eV": -11.2, "upper_mark_eV": -3.2}, "Ga 4p": {"electrons_per_atom": 0.8, "centre_eV": -4.82, "lower_mark_eV": -8.8, "upper_mark_eV": -1.9}, "Se 4p": {"electrons_per_atom": 2.1, "centre_eV": -4.87, "lower_mark_eV": -6.9, "upper_mark_eV": -1.2}, "O 2p": {"electrons_per_atom": 4.9, "centre_eV": -2.69, "lower_mark_eV": -6.5, "upper_mark_eV": -0.7}}, "shares_within_0.3_eV_of_the_valence_band_top_percent": {"O 2p": 74, "Se 4p": 12, "Ga 4p": 1, "the rest": 13}, "shares_within_0.3_eV_of_the_conduction_band_bottom_percent": {"Se 4p": 44, "O 2p": 20, "Ga 4s": 14, "Ga 4p": 2, "the rest": 21}, "shares_of_the_highest_filled_state_percent": {"O 2p": 72, "Se 4p": 14, "Ga 4s": 1, "the rest": 13}, "shares_of_the_lowest_empty_state_percent": {"Se 4p": 36, "Ga 4s": 25, "O 2p": 12, "Ga 4p": 2, "the rest": 25}}, "structure": {"cell": {"a": 12.47, "b": 5.321, "c": 7.828}, "sites": [["Na", "4c", 0.1119, 0.25, 0.013], ["Ga", "4c", 0.3985, 0.25, 0.2004], ["Se", "4c", 0.2065, 0.25, 0.4892], ["Se", "4c", 0.4332, 0.25, 0.7899], ["O", "4c", 0.339, 0.25, 0.4338], ["O", "4c", 0.4813, 0.25, 0.992], ["O", "8d", 0.002, 0.0062, 0.8001], ["O", "8d", 0.2115, -0.0002, 0.6259]], "relaxed_in": "r²SCAN", "starting_structure": "a measured one from the Crystallography Open Database"}, "ground_state": {"method": "r²SCAN", "program": "our DFT code", "energy_above_hull_meV_per_atom": 0, "magnetic_order": "none"}, "run_times": {"this_property": ["Our DFT code, r²SCAN single point with density of states (40 atoms, 60 k-points, 385-point k-mesh for the density of states): 81 s on 16 vCPUs (AMD EPYC)."]}}